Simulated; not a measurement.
{"formula": "Y2Co3Ru3B4", "space_group": "P2/m", "property": "magnetocrystalline anisotropy and orbital moments", "method": {"name": "r²SCAN with spin–orbit coupling, in the projected form, by second variation, summed by tetrahedra, without the spins' canting", "program": "dft", "known_error": "On 20 ferromagnetic metals in our tests, given their measured structures and orders, it had the measured easy direction for 16 and the anisotropy constant within a factor of two for 10, but another order can reverse its sign. r²SCAN has no unique form for spins that can tilt. On 60 random magnets with small cells, in the DFT code but with smearing, older PAW data and coarser k-meshes, the spin–orbit part in its multicollinear form, which we trust less, differed from the projected form's by a median of 21%, and had the other sign for 6."}, "notes": ["The anisotropy is for 0 K, and includes the dipolar energy. We haven't tested the orbital moments against measurements.", "The remaining notes are on the crystal's structure and ground state.", "r²SCAN puts the magnetic metals Cr, Fe and Co too low in energy beside many of their compounds, so one that has been made can seem unstable, most of all where that element is among its competing phases.", "r²SCAN can give a metal moments that are too large, or that the real one lacks, and can choose the wrong order."], "structure": {"cell": {"a": 5.127, "b": 3.012, "c": 9.339, "beta": 92.09}, "sites": [["Y", "2m", 0.2623, 0, 0.2421], ["Co", "1b", 0, 0.5, 0], ["Co", "1e", 0.5, 0.5, 0], ["Co", "1f", 0, 0.5, 0.5], ["Ru", "1h", 0.5, 0.5, 0.5], ["Ru", "2n", 0.2331, 0.5, 0.7552], ["B", "2m", 0.2432, 0, 0.5863], ["B", "2m", 0.2451, 0, 0.9258]], "relaxed_in": "r²SCAN", "starting_structure": "a calculated one, made by putting other elements into a structure from the Materials Project or the Crystallography Open Database and relaxing it with the learned potential PET-OMat"}, "values": {"anisotropy_constant_MJ_per_m3": 0.42, "anisotropy_energy_meV_per_magnetic_atom": 0.13, "easy_axis": "b", "hard_axis": "[1 0 −0.45]", "direction_is_clear_of_the_k_point_error": true, "spin_magnetisation_T": 0.08, "orbital_moments_μB": {"spins along b": {"Co1": 0.034, "Co2": 0.035, "Co3": 0.061, "Ru1": 0.004, "Ru2": 0.004}, "spins along [302]": {"Co1": 0.031, "Co2": 0.032, "Co3": 0.066, "Ru1": -0.001, "Ru2": 0.0}}}, "ground_state": {"method": "r²SCAN", "program": "dft", "energy_above_hull_meV_per_atom": 36, "magnetic_order": "ferrimagnetic"}, "notes_on_the_results": {"notes": ["In the calculated order, spins are opposed in all of the Co1–Co2 pairs at 2.56 Å and in none of the Co1–Co1 pairs at 3.01 Å. An element's sites are numbered as they come in the structure. The real crystal's pattern can be another.", "Spin–orbit coupling is added to the collinear state by second variation. In r²SCAN the spin moments within atomic spheres are Y −0.03, Co1 0.76, Co2 −0.75, Co3 1.18, B1 −0.03 μB.", "The easiest direction is b. Spins along [302] cost 0.127 meV per magnetic atom more, and along [1 0 −0.45], the hardest, 0.162. The barrier between the first two is K = 0.42 MJ/m³, to within about 0.03 from the k-points and how they are summed.", "In meV per magnetic atom, the energy along [302] less that along b is made of +0.106 from spin–orbit coupling in second variation with smearing, +0.018 from removing the smearing and +0.003 from the dipolar fields between the atoms (without a sample's shape). Half the change in each element's spin–orbit energy is Y −0.007, Co −0.019, Ru +0.126, B +0.000. That splits what two elements cause together equally between them, and would add up to the first part if second order were exact.", "Orbital moments are means over a site's atoms, projected on orthogonalised (Löwdin) atomic orbitals, in second variation, and positive where parallel to the atom's spin.", "The anisotropy field 2|K|/M would be 13.4 T and the hardness 9.18, but no field, magnetic hardness or energy product is given as a value where μ₀M is under 0.2 T.", "The dipolar part is summed over the spin density of the run without spin–orbit coupling. It leaves out each atom's field on itself, taking an atom to be all the points that lie nearest to it.", "In its projected form, r²SCAN sees the spin density only along the direction that is being tested, so a tilt of the spins away from that direction has no exchange field. Symmetry lets the spins cant when they lie along some of these directions. The projected form leaves out the energy of that canting, which can exceed the whole anisotropy, and reverse its sign.", "The finest k-mesh has 2,048 points. The directions' energies are summed on it by tetrahedra, which have no smearing but converge more slowly with the k-mesh. The density, the spin and orbital moments and the elements' shares have a Gaussian smearing of 0.1 eV. The PAW data and the cutoff, of 561 eV, are the defaults of the DFT code."]}, "run_times": {"this_property": ["r²SCAN single point (12 atoms, 256 k-points, spin-polarised): 35 s on 8 vCPUs (Intel Xeon).", "NumPy and SciPy, dipolar sum over the spin density: 5 s on 8 vCPUs (Intel Xeon).", "r²SCAN single point with force-theorem magnetic anisotropy, continued from the converged state, 2 runs (12 atoms, 256 k-points, spin-polarised): 71 s and 5.1 min (2,048-point k-mesh for the non-self-consistent bands) on 8 vCPUs (Intel Xeon).", "Together these used 55 vCPU-minutes."]}}